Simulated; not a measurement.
{"formula": "Sc3MgIr2", "space_group": "P4/mmm", "property": "Bader charges", "method": {"name": "r²SCAN, with Bader's analysis of the density", "program": "our DFT code", "known_error": "In our tests on over 100 crystals, our DFT code's and VASP's mean charges of an element differed by 0.01 e in the median, and by about 0.3 e at most, in perchlorates, where our DFT code's match a calculation with all the electrons."}, "notes": ["Sites are numbered by element in the order of the structure's list, and are given only where an element's atoms differ by 0.05 e or more.", "A Bader charge is not an oxidation state: in a salt it's usually smaller, and in an alloy it also counts how the atoms share the space.", "Our own script averages the atoms' charges, and gives any maximum of the density on a bond between two like atoms of a non-metal or metalloid to those atoms.", "Electrons between the atoms, as in an electride, count as an atom's unless the density has a maximum there.", "The values leave out spin–orbit coupling."], "values": {"mean_charges_e": {"Sc": 1.48, "Mg": -0.49, "Ir": -1.98}, "charges_of_unlike_sites_e": {"Sc1": 1.63, "Sc2": 1.41}, "mean_basin_volumes_Å3": {"Sc": 11.8, "Mg": 28.3, "Ir": 26.3}}, "structure": {"cell": {"a": 3.128, "c": 11.889}, "sites": [["Sc", "1a", 0, 0, 0], ["Sc", "2g", 0, 0, 0.2809], ["Mg", "1d", 0.5, 0.5, 0.5], ["Ir", "2h", 0.5, 0.5, 0.1448]], "relaxed_in": "r²SCAN", "starting_structure": "a calculated one, made by putting other elements into a structure from the Materials Project or the Crystallography Open Database and relaxing it with the learned potential PET-OMat"}, "ground_state": {"method": "r²SCAN", "program": "our DFT code", "energy_above_hull_meV_per_atom": 31, "magnetic_order": "none"}, "run_times": {"this_property": ["Our DFT code, r²SCAN single point with Bader charges (6 atoms, 726 k-points): 14 s on 4 vCPUs (AMD EPYC)."]}}